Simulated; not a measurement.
{"formula": "Y2RhPd", "space_group": "P4/mmm", "property": "plasma frequency and Fermi velocity", "method": {"name": "r²SCAN", "program": "The DFT code and BoltzTraP2 26.3.1", "known_error": "In our tests on 28 metals, its plasma frequencies missed the measured ones by 13% in the median and were mostly too high, most of all in the magnets Fe and FeSn, at 1.7 and 2.6 times the measured."}, "notes": ["BoltzTraP2 interpolated the bands from 237 irreducible k-points. The sums over the Fermi surface are at 300 K, without spin–orbit coupling. The plasma frequency is Drude's, unscreened. All electrons are taken to have one mean free path λ, which isn't calculated. Correlations that make electrons heavier are left out."], "caution": "The crystal's structure or ground state is in some doubt; see the notes after the results.", "structure": {"cell": {"a": 4.902, "c": 3.437}, "sites": [["Y", "2e", 0, 0.5, 0.5], ["Rh", "1a", 0, 0, 0], ["Pd", "1c", 0.5, 0.5, 0]], "relaxed_in": "r²SCAN", "starting_structure": "a calculated one from the Alexandria database"}, "values": {"plasma_frequency_eV": 5.57, "rms_fermi_velocity_1e5_m_per_s": 7.06, "resistivity_times_mean_free_path_1e-16_ohm_m2": 12.1, "lowest_plasma_frequency_eV": 4.82, "highest_plasma_frequency_eV": 5.9, "resistivity_times_mean_free_path_along_best_axis_1e-16_ohm_m2": 11.2, "resistivity_times_mean_free_path_along_worst_axis_1e-16_ohm_m2": 14.6}, "ground_state": {"method": "r²SCAN", "program": "dft", "energy_above_hull_meV_per_atom": 21, "magnetic_order": "none"}, "notes_on_the_results": {"notes": ["The plasma frequency is 5.90 eV in the ab plane and 4.82 along c, with a root mean square of 5.57. On their own k-mesh, these sums have 0.49 states per eV and atom at the Fermi level.", "The resistivity times λ is 11.2 × 10⁻¹⁶ Ω m² in the ab plane and 14.6 along c, with a harmonic mean of 12.1.", "The remaining notes are on the crystal's structure and ground state.", "Another structure of this formula, one from Alexandria in space group P4/mmm too but with its atoms arranged differently, lies 7 meV per atom below the crystal."]}, "run_times": {"this_property": ["r²SCAN single point with band energies, 3 runs (4 atoms, 512 k-points): from 14 s (bands at 100 k-points) to 17 s (bands at 320 k-points) on 4 vCPUs (Intel Xeon), summing to 47 s.", "BoltzTraP2, band interpolation and Boltzmann transport, 2 runs (4 atoms): 11 s (5 bands, 100 irreducible k-points) and 11 s (6 bands, 237 irreducible k-points) on 4 vCPUs (AMD EPYC).", "Together these used 4.6 vCPU-minutes."]}}